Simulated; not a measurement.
{"formula": "RbCdF3", "space_group": "Pm-3m", "property": "surface energy and band edges", "of": {"face": "(1 1 0)", "termination": "half a plane of F, with RbCdF at 1.56 Å beneath it as cut"}, "method": {"name": "r²SCAN on a slab, with HSE06 for the band edges that are marked so", "program": "dft", "known_error": "In our tests on ten faces, ionisation energies were on average 0.4 eV off in HSE06 and 0.8 in r²SCAN, and up to 1.1 and 1.7 too low (MgO), and seven faces' affinities 0.3 and 0.4 eV off on average, and up to 0.9 and 1.2; the surface energy is untested."}, "notes": ["The cut leaves half of one plane on each side, and a face that ends in a whole plane can have very different values.", "The cut breaks 21.8 Rb–F (3.12 Å) and 7.3 Cd–F (2.21 Å) bonds per nm², for the two new faces together.", "The slab is bare and stoichiometric. A learned potential (PET-OMat) chose its cut and starting positions, from which r²SCAN relaxed it, with its middle held. A reconstruction may have been missed.", "The remaining notes are on the crystal's structure and ground state.", "The gap of a halide in r²SCAN is typically 25 to 35% too narrow, by our tests."], "values": {"surface_energy_J_per_m2": 0.53, "ionisation_energy_eV": 7.52, "electron_affinity_eV": 3.56, "ionisation_energy_hse06_eV": 8.45, "electron_affinity_hse06_eV": 3.22, "gap_at_face_eV": 3.96, "tensile_surface_stress_averaged_over_directions_N_per_m": 0.3, "outer_atoms_move_out_from_slab_middle_A": {"F": -0.51}}, "structure": {"cell": {"a": 4.415}, "sites": [["Rb", "1a", 0, 0, 0], ["Cd", "1b", 0.5, 0.5, 0.5], ["F", "3c", 0, 0.5, 0.5]], "relaxed_in": "r²SCAN", "starting_structure": "a calculated one from the Materials Project", "slab": {"atoms": 35, "thickness_A": 21.9, "surface_cell": {"a": 4.42, "b": 6.24, "gamma": 90.0}}}, "ground_state": {"method": "r²SCAN", "program": "dft", "energy_above_hull_meV_per_atom": 0, "magnetic_order": "none"}, "run_times": {"this_property": ["The learned potential PET-OMat, first guess at the structure, which DFT may not use (5 atoms): 9 s on 4 vCPUs (AMD EPYC).", "The learned potential PET-OMat, screening and relaxations of candidate slabs, 3 runs (at most 128 atoms): from 64 s (1 face) to 4.7 min (7 faces) on 16 vCPUs (AMD EPYC), summing to 7.4 min.", "r²SCAN single point, 13 runs: from 5 s (5 atoms, 150 k-points) to 59 s (35 atoms, 20 k-points, cell with vacuum) on 4 vCPUs (AMD EPYC), summing to 4.9 min.", "r²SCAN single point, 8 runs (cell with vacuum): from 13 s (30 atoms, 15 k-points) to 69 s (90 atoms, 9 k-points) on 16 vCPUs (AMD EPYC), summing to 3.8 min.", "r²SCAN relaxation in a fixed cell (20 atoms, 16 k-points, cell with vacuum, 4 steps): 29 s on 4 vCPUs (AMD EPYC).", "r²SCAN relaxation in a fixed cell, 9 runs (cell with vacuum): from 13 s (25 atoms, 12 k-points, 5 steps) to 77 s (90 atoms, 4 k-points, 7 steps) on 16 vCPUs (AMD EPYC), summing to 5.0 min.", "r²SCAN single point with band energies, 5 runs (cell with vacuum): from 19 s (30 atoms, 25 k-points, bands at 23 k-points) to 1.8 min (90 atoms, 9 k-points, bands at 14 k-points) on 16 vCPUs (AMD EPYC), summing to 4.8 min.", "r²SCAN single point with band energies, 2 runs (5 atoms, bands at 1 k-point): 5 s (5×5×5 k-mesh) and 6 s (54 k-points) on 4 vCPUs (AMD EPYC).", "HSE06 single point, 5 runs: from 6 s (5 atoms, 54 k-points) to 1.9 min (60 atoms, 4 k-points, cell with vacuum) on 16 vCPUs (AMD EPYC), summing to 3.7 min.", "Together these used 7.0 vCPU-hours.", "These runs were for 5 cuts of its faces together."]}}